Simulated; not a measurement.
{"molecule": "LaCl2(OEt)", "what": "How dichloro(ethoxo)lanthanum ionises, takes up an electron and breaks into ions, in the gas", "formula": "C2H5Cl2LaO", "ligands": {"OEt": "ethoxo"}, "about": "Each species is calculated as one molecule in vacuum, in its lowest form found. Molecules are chosen to fill series, and some have never been made.", "series": ["The ions of MCl2(OEt), in the gas", "The ions of LaCl2X, in the gas", "The ions of LaCl₃₋ₙ(OEt)ₙ, in the gas", "Ions by the loss of Cl from MCl2(OEt), in the gas", "Ions by the loss of Cl from LaCl2X, in the gas", "Ions by the loss of OEt from MCl2(OEt), in the gas", "Ions by the loss of X from LaCl2X, in the gas"], "method": {"program": "PySCF 2.15.1, with density fitting. Our own code converges most of its orbitals, by direct minimisation, moves the atoms, and does some of its sums in a faster order.", "structures": "Relaxed in ωB97X-D3(BJ) and def2-TZVP (def2-SVP on C and H past 12 atoms), with core potentials beyond Kr, and with diffuse s and p functions for an anion. Differences of its forces gave the harmonic vibrations. Hirshfeld's charges and spins rest on spherical, spin-restricted Hartree–Fock atoms in their ground configurations, with fractional fillings.", "search": "A neutral's shapes, conformers and spins were searched with the learned potential OrbMol-v2, and then with DFT. Each ion was relaxed in its likely spins, first in def2-SVP, from the neutral's structure, from forms that the potential proposed and, with up to 8 atoms, from stretched and bent ones. It's the lowest form that any start reached, even if its bonds changed. Other isomers weren't searched for, and may lie lower.", "energies": "Differences of single points on those structures, with all electrons and scalar relativity (X2C), in x2c-TZVPPall with diffuse s, p and d functions (on H, x2c-TZVPall with a diffuse s). Each electronic state is the lowest found in ωB97X-D3(BJ), and the other methods start from it. Open shells are unrestricted, and so is a singlet where that was found to lower it. The main method is ωB97M-V, whose VV10 term is added after convergence, and B2GP-PLYP is a double hybrid. Each species has the spin that is lowest in ωB97M-V, unless all three other functionals put another lower. PBE0, and r²SCAN more so, tend to spread a hole or an extra electron too widely, which makes such ions too stable. An anion counts only if it holds its electron, in ωB97M-V and at its own structure, since the energy of one that doesn't depends on the basis.", "CCSD(T)": "On BHandHLYP's determinant of the same state, in x2c-QZVPPall with diffuse s to f functions (on H, x2c-TZVPPall with diffuse s and p). The empty orbitals are cut to the natural ones with fillings over about 10⁻⁴, and MP2 adds the rest. The valence is correlated, with the outer core of groups 1 to 12 and the filled d shell of groups 13 and 14. It isn't extrapolated to a complete basis.", "shared_terms": "Every method's value includes the same spin–orbit shift, from two-component X2C with Boettger's screening, in a split-valence basis, with 30% exact and 70% non-collinear Slater exchange, whose spin part is scaled where a transition metal's spin would otherwise change. In tests that scaling itself lowered a state by up to 0.14 eV (2% of an ionisation energy), and which states had it isn't recorded. The shift can also miss much of a degenerate level's lowering, which matters most in small radicals of heavy metals. Adiabatic values and thresholds are for 0 K, with the same unscaled zero-point energies. Vertical ones have none. An affinity is positive where the anion lies below the neutral.", "neutrals_whose_search_was_refined_in_PBE0-D3(BJ)_in_dft": ["LaCl2(OEt)", "LaCl2", "OEt"]}, "checks_against_measurements": ["On 24 measured vertical ionisation energies of transition metals' compounds (d⁰ and d¹⁰ halides and oxides, metallocenes and two carbonyls), ωB97M-V is off by a mean of 0.22 eV (2.3%), which passes the limit of 5% that was set beforehand, as do its trends. It had no case like this one, so this counts as unchecked.", "On 23 measured adiabatic ionisation energies of transition metals' compounds (small oxides, carbonyls, Cp compounds and three monofluorides), ωB97M-V is off by a mean of 0.22 eV (2.9%), which passes the limit of 5% that was set beforehand, as do its trends. It had no case like this one, so this counts as unchecked.", "On 36 measured adiabatic electron affinities of transition metals' compounds (mostly oxides and carbonyls, with only two halides), ωB97M-V is off by a mean of 0.20 eV (9.8%), which passes the limit of 12% that was set beforehand, as do its trends. It had no case like this one, so this counts as unchecked.", "On 14 measured vertical detachment energies (two thirds of them of metal halides' closed-shell anions), ωB97M-V is off by a mean of 0.13 eV (2.7%), but that is too few to judge. It gave no value for 1 more. Its mean signed error is -2.0%, and its largest is 0.22 eV. Its differences between related molecules are 17% off, and 5 of the 5 that are clearly not zero have the right sign. The other methods' mean errors are PBE0-D3(BJ) 11.1% on 14, r²SCAN-D4 15.0% on 14, B2GP-PLYP-D3(BJ) 5.4% on 14, CCSD(T) 1.2% on 14.", "On 16 measured thresholds of dissociative ionisation (of halomethanes, three hydrides and three carbonyls), ωB97M-V is off by a mean of 0.25 eV (2.1%), which passes the limit of 3% that was set beforehand, as do its trends. It had no case like this one, so this counts as unchecked.", "Vertical affinities and the other thresholds have no check of their own."], "check_of_the_search": "120 of these molecules, of up to 25 atoms, were drawn at random and calculated again from other starts, with twice the search. Of 63 main-group ones, 59 kept their ionisation energies and adiabatic affinity within 0.05 eV (about 0.5% of an ionisation energy), and in 1 a value changed by over 0.2 eV or only one search found the ion. Of 57 with a transition metal, 54 kept their ionisation energies and adiabatic affinity within 0.05 eV (about 0.5% of an ionisation energy), and in none a value changed by over 0.2 eV or only one search found the ion.", "check_in_a_second_code": "Psi4 1.11 repeated ωB97M-V's single points for 56 small molecules drawn at random, from its own first guess and with no search for the electronic state. Of 99 adiabatic ionisation energies and affinities, 88 agree within 0.02 eV (about 0.2% of an ionisation energy, or 1% of an affinity), and 9 differ by over 0.1 eV. In 8 of those Psi4's total energies are the higher, as they would be if it stopped in a higher state. The median difference is 0.3 meV. ", "doubts": ["Some of these results are doubtful; see the notes after them."], "ionisation": {"vertical_ionisation_energy": {"eV": {"ωB97M-V": 10.07, "PBE0-D3(BJ)": 9.67, "r²SCAN-D4": 9.34, "B2GP-PLYP-D3(BJ)": 10.19, "CCSD(T)": 10.25}, "agreement": "They agree on its sign, and span 0.91 eV (9% of ωB97M-V's).", "of_which_eV": {"spin–orbit": 0.0}}, "adiabatic_ionisation_energy": {"eV": {"ωB97M-V": 9.19, "PBE0-D3(BJ)": 9.03, "r²SCAN-D4": 8.92, "B2GP-PLYP-D3(BJ)": 9.31, "CCSD(T)": 9.4}, "agreement": "They agree on its sign, and span 0.48 eV (5% of ωB97M-V's).", "of_which_eV": {"zero-point": -0.09, "spin–orbit": 0.02}}, "the_ion's_relaxation_from_the_neutral's_structure_in_ωB97M-V_eV": -0.81, "the_orbital_that_is_emptied_in_ωB97M-V": {"percent_on": {"O 2p": 63, "H 1s": 15, "Cl 3p": 11, "C 2p": 7}, "rms_radius_Å": 1.9, "without_that_electron_it_is_a": "doublet"}}, "attachment": {"vertical_electron_affinity": {"eV": {"ωB97M-V": 0.82, "PBE0-D3(BJ)": 0.98, "r²SCAN-D4": 1.0, "B2GP-PLYP-D3(BJ)": 0.94, "CCSD(T)": 0.98}, "agreement": "They agree on its sign, and span 0.18 eV (22% of ωB97M-V's).", "of_which_eV": {"spin–orbit": 0.0}}, "adiabatic_electron_affinity": {"eV": {"ωB97M-V": 0.92, "PBE0-D3(BJ)": 1.04, "r²SCAN-D4": 1.06, "B2GP-PLYP-D3(BJ)": 1.03, "CCSD(T)": 1.07}, "agreement": "They agree on its sign, and span 0.15 eV (16% of ωB97M-V's).", "of_which_eV": {"zero-point": 0.02, "spin–orbit": 0.0}}, "anion's_vertical_detachment_energy": {"eV": {"ωB97M-V": 1.06, "PBE0-D3(BJ)": 1.19, "r²SCAN-D4": 1.18, "B2GP-PLYP-D3(BJ)": 1.15, "CCSD(T)": 1.2}, "agreement": "They agree on its sign, and span 0.14 eV (13% of ωB97M-V's).", "of_which_eV": {"spin–orbit": 0.0}}, "the_ion's_relaxation_from_the_neutral's_structure_in_ωB97M-V_eV": -0.08, "the_extra_electron's_orbital_in_the_relaxed_anion_in_ωB97M-V": {"percent_on": {"La 6s": 46, "La 5d": 33, "beyond the free atoms' filled and partly filled shells": 20}, "rms_radius_Å": 2.6, "without_that_electron_it_is_a": "singlet"}}, "breaking": {"a_threshold_is": "The least energy that an electron has to bring, for two parts at rest in their lowest forms. An ion can appear later than that, since no barrier or rate of breaking is calculated, and attachment happens only at the molecule's resonances, which aren't calculated either. A negative threshold means that the step gives out energy. To break a bond into neutrals or an ion pair, an electron usually has to excite the molecule first, which can take several eV more than the energy given. Only the breaks that are listed were calculated, and another, such as one within a ligand or the loss of H2 or HX, may need less.", "breaks": [{"parts": [{"species": "LaCl(OEt)", "name": "chloro(ethoxo)lanthanum", "spins": {"LaCl(OEt)": "doublet", "LaCl(OEt)⁺": "singlet", "LaCl(OEt)⁻": "singlet"}, "in_ωB97M-V_eV": {"adiabatic ionisation energy": 5.19, "adiabatic electron affinity": 0.92}}, {"species": "Cl", "name": "chlorine atom", "spins": {"Cl": "doublet", "Cl⁺": "triplet", "Cl⁻": "singlet"}, "in_ωB97M-V_eV": {"adiabatic ionisation energy": 12.99, "adiabatic electron affinity": 3.59}}], "thresholds": [{"bond dissociation energy at 0 K": "LaCl2(OEt) → LaCl(OEt) + Cl", "eV": {"ωB97M-V": 5.39, "PBE0-D3(BJ)": 5.21, "r²SCAN-D4": 5.25, "B2GP-PLYP-D3(BJ)": 5.24, "CCSD(T)": 5.26}, "agreement": "They agree on its sign, and span 0.18 eV (3% of ωB97M-V's).", "of_which_eV": {"zero-point": -0.03, "spin–orbit": -0.02}}, {"dissociative ionisation": "e⁻ + LaCl2(OEt) → LaCl(OEt)⁺ + Cl + 2 e⁻", "eV": {"ωB97M-V": 10.58, "PBE0-D3(BJ)": 10.49, "r²SCAN-D4": 10.51, "B2GP-PLYP-D3(BJ)": 10.53, "CCSD(T)": 10.52}, "agreement": "They agree on its sign, and span 0.09 eV (1% of ωB97M-V's).", "of_which_eV": {"zero-point": -0.01, "spin–orbit": -0.04}, "dissociation_energy_of_LaCl2(OEt)⁺_into_these_in_ωB97M-V_eV": 1.39}, {"dissociative ionisation": "e⁻ + LaCl2(OEt) → LaCl(OEt) + Cl⁺ + 2 e⁻", "eV": {"ωB97M-V": 18.38, "PBE0-D3(BJ)": 18.19, "r²SCAN-D4": 18.28, "B2GP-PLYP-D3(BJ)": 18.13, "CCSD(T)": 18.16}, "agreement": "They agree on its sign, and span 0.25 eV (1% of ωB97M-V's).", "of_which_eV": {"zero-point": -0.03, "spin–orbit": 0.0}, "dissociation_energy_of_LaCl2(OEt)⁺_into_these_in_ωB97M-V_eV": 9.18}, {"dissociative attachment": "e⁻ + LaCl2(OEt) → LaCl(OEt)⁻ + Cl", "eV": {"ωB97M-V": 4.48, "PBE0-D3(BJ)": 4.41, "r²SCAN-D4": 4.58, "B2GP-PLYP-D3(BJ)": 4.34, "CCSD(T)": 4.16}, "agreement": "They agree on its sign, and span 0.42 eV (9% of ωB97M-V's).", "of_which_eV": {"zero-point": -0.05, "spin–orbit": -0.03}, "dissociation_energy_of_LaCl2(OEt)⁻_into_these_in_ωB97M-V_eV": 5.4}, {"dissociative attachment": "e⁻ + LaCl2(OEt) → LaCl(OEt) + Cl⁻", "eV": {"ωB97M-V": 1.81, "PBE0-D3(BJ)": 1.69, "r²SCAN-D4": 1.68, "B2GP-PLYP-D3(BJ)": 1.73, "CCSD(T)": 1.74}, "agreement": "They agree on its sign, and span 0.13 eV (7% of ωB97M-V's).", "of_which_eV": {"zero-point": -0.03, "spin–orbit": 0.02}, "dissociation_energy_of_LaCl2(OEt)⁻_into_these_in_ωB97M-V_eV": 2.73}, {"ion pair": "e⁻ + LaCl2(OEt) → LaCl(OEt)⁺ + Cl⁻ + e⁻", "eV": {"ωB97M-V": 6.99, "PBE0-D3(BJ)": 6.97, "r²SCAN-D4": 6.94, "B2GP-PLYP-D3(BJ)": 7.02, "CCSD(T)": 7.0}, "agreement": "They agree on its sign, and span 0.08 eV (1% of ωB97M-V's).", "of_which_eV": {"zero-point": -0.01, "spin–orbit": 0.0}}]}, {"parts": [{"species": "LaCl2", "name": "lanthanum dichloride", "spins": {"LaCl2": "doublet", "LaCl2⁺": "singlet", "LaCl2⁻": "singlet"}, "in_ωB97M-V_eV": {"adiabatic ionisation energy": 5.86, "adiabatic electron affinity": 1.28}}, {"species": "OEt", "name": "ethoxyl radical", "spins": {"OEt": "doublet", "OEt⁺": "singlet", "OEt⁻": "singlet"}, "in_ωB97M-V_eV": {"adiabatic ionisation energy, to OEt⁺ (rearranged)": 6.28, "adiabatic electron affinity": 1.55}, "notes": ["OEt⁺ has 1 stretched or broken C–H bond (1.89 Å) and 1 new O–H contact at a bonding distance (0.98 Å).", "In the search's def2-SVP, the lowest form with the neutral's bonds is a triplet 3.9 eV higher, which may not be a minimum."]}], "thresholds": [{"bond dissociation energy at 0 K": "LaCl2(OEt) → LaCl2 + OEt", "eV": {"ωB97M-V": 5.02, "PBE0-D3(BJ)": 4.76, "r²SCAN-D4": 4.72, "B2GP-PLYP-D3(BJ)": 4.96, "CCSD(T)": 5.08}, "agreement": "They agree on its sign, and span 0.36 eV (7% of ωB97M-V's).", "of_which_eV": {"zero-point": -0.15, "spin–orbit": 0.01}}, {"dissociative ionisation": "e⁻ + LaCl2(OEt) → LaCl2⁺ + OEt + 2 e⁻", "eV": {"ωB97M-V": 10.87, "PBE0-D3(BJ)": 10.7, "r²SCAN-D4": 10.65, "B2GP-PLYP-D3(BJ)": 10.91, "CCSD(T)": 11.02}, "agreement": "They agree on its sign, and span 0.37 eV (3% of ωB97M-V's).", "of_which_eV": {"zero-point": -0.14, "spin–orbit": 0.01}, "dissociation_energy_of_LaCl2(OEt)⁺_into_these_in_ωB97M-V_eV": 1.68}, {"dissociative ionisation": "e⁻ + LaCl2(OEt) → LaCl2 + OEt⁺ (rearranged) + 2 e⁻", "eV": {"ωB97M-V": 11.3, "PBE0-D3(BJ)": 11.16, "r²SCAN-D4": 11.16, "B2GP-PLYP-D3(BJ)": 11.25, "CCSD(T)": 11.4}, "agreement": "They agree on its sign, and span 0.24 eV (2% of ωB97M-V's).", "of_which_eV": {"zero-point": -0.03, "spin–orbit": 0.01}, "dissociation_energy_of_LaCl2(OEt)⁺_into_these_in_ωB97M-V_eV": 2.1}, {"dissociative attachment": "e⁻ + LaCl2(OEt) → LaCl2⁻ + OEt", "eV": {"ωB97M-V": 3.74, "PBE0-D3(BJ)": 3.64, "r²SCAN-D4": 3.53, "B2GP-PLYP-D3(BJ)": 3.69, "CCSD(T)": 3.63}, "agreement": "They agree on its sign, and span 0.21 eV (6% of ωB97M-V's).", "of_which_eV": {"zero-point": -0.16, "spin–orbit": 0.0}, "dissociation_energy_of_LaCl2(OEt)⁻_into_these_in_ωB97M-V_eV": 4.66}, {"dissociative attachment": "e⁻ + LaCl2(OEt) → LaCl2 + OEt⁻", "eV": {"ωB97M-V": 3.47, "PBE0-D3(BJ)": 3.3, "r²SCAN-D4": 3.22, "B2GP-PLYP-D3(BJ)": 3.35, "CCSD(T)": 3.43}, "agreement": "They agree on its sign, and span 0.25 eV (7% of ωB97M-V's).", "of_which_eV": {"zero-point": -0.14, "spin–orbit": 0.01}, "dissociation_energy_of_LaCl2(OEt)⁻_into_these_in_ωB97M-V_eV": 4.39}, {"ion pair": "e⁻ + LaCl2(OEt) → LaCl2⁺ + OEt⁻ + e⁻", "eV": {"ωB97M-V": 9.33, "PBE0-D3(BJ)": 9.24, "r²SCAN-D4": 9.16, "B2GP-PLYP-D3(BJ)": 9.31, "CCSD(T)": 9.37}, "agreement": "They agree on its sign, and span 0.21 eV (2% of ωB97M-V's).", "of_which_eV": {"zero-point": -0.13, "spin–orbit": 0.01}}]}], "notes": ["In ωB97M-V the lowest dissociative ionisation here is e⁻ + LaCl2(OEt) → LaCl(OEt)⁺ + Cl + 2 e⁻, at 10.58 eV. It's the lowest in the other methods too.", "In ωB97M-V the lowest dissociative attachment here is e⁻ + LaCl2(OEt) → LaCl(OEt) + Cl⁻, at 1.81 eV. It's the lowest in the other methods too."]}, "structures": [{"species": "LaCl2(OEt)", "spin": "singlet", "in_ωB97X-D3(BJ)": {"parts": [{"part": "La", "count": 1, "Hirshfeld_charge_e": 1.0}, {"part": "Cl", "count": 2, "distances_Å": {"La–Cl": 2.624}, "Hirshfeld_charge_e": -0.36}, {"part": "OEt", "count": 1, "distances_Å": {"La–O": 2.132}, "Hirshfeld_charge_e": -0.29}], "angles_degrees": {"Cl–La–Cl": [121], "Cl–La–O": [115, 116]}, "zero_point_energy_eV": 1.954, "atoms_Å": "La 0.000 0.000 0.000; Cl 0.471 -1.122 -2.324; Cl -2.077 1.568 0.342; C 3.598 2.017 0.833; C 2.935 0.962 1.704; O 1.737 0.508 1.127; H 3.824 1.608 -0.156; H 2.938 2.880 0.710; H 4.533 2.361 1.284; H 3.615 0.111 1.841; H 2.725 1.376 2.698"}}, {"species": "LaCl2(OEt)⁺", "spin": "doublet", "⟨S²⟩_in_ωB97M-V": 0.75, "starts_relaxed": {"by the learned potential": 26, "by DFT": 3}, "in_ωB97X-D3(BJ)": {"parts": [{"part": "La", "count": 1, "Hirshfeld_charge_e": 1.15, "Hirshfeld_spin": 0.01}, {"part": "Cl", "count": 2, "distances_Å": {"La–Cl": 2.525}, "Hirshfeld_charge_e": -0.23, "Hirshfeld_spin": 0.01}, {"part": "OEt", "count": 1, "distances_Å": {"La–O": 2.45}, "Hirshfeld_charge_e": 0.32, "Hirshfeld_spin": 0.97}], "angles_degrees": {"Cl–La–Cl": [111], "Cl–La–O": [95, 96]}, "zero_point_energy_eV": 1.861, "atoms_Å": "La 0.000 0.000 0.000; Cl 1.427 -0.319 -2.058; Cl -0.784 2.389 0.216; C 3.186 2.046 0.535; C 2.994 1.020 1.622; O 1.892 0.233 1.538; H 3.272 1.561 -0.441; H 2.346 2.746 0.515; H 4.099 2.615 0.716; H 3.852 0.315 1.748; H 2.983 1.439 2.657"}}, {"species": "LaCl2(OEt)⁻", "spin": "doublet", "⟨S²⟩_in_ωB97M-V": 0.75, "starts_relaxed": {"by the learned potential": 26, "by DFT": 3}, "in_ωB97X-D3(BJ)": {"parts": [{"part": "La", "count": 1, "Hirshfeld_charge_e": 0.26, "Hirshfeld_spin": 0.95}, {"part": "Cl", "count": 2, "distances_Å": {"La–Cl": 2.69}, "Hirshfeld_charge_e": -0.43, "Hirshfeld_spin": 0.01}, {"part": "OEt", "count": 1, "distances_Å": {"La–O": 2.182}, "Hirshfeld_charge_e": -0.4, "Hirshfeld_spin": 0.02}], "angles_degrees": {"Cl–La–Cl": [114], "Cl–La–O": [109, 111]}, "zero_point_energy_eV": 1.93, "atoms_Å": "La 0.000 0.000 0.000; Cl 0.741 -0.292 -2.569; Cl -2.121 1.617 0.362; C 3.627 2.052 0.607; C 2.862 1.275 1.675; O 1.708 0.701 1.163; H 3.891 1.390 -0.222; H 3.003 2.858 0.209; H 4.545 2.489 1.016; H 3.520 0.496 2.092; H 2.615 1.954 2.507"}}], "notes_on_the_results": {"doubts": ["OEt keeps 1 imaginary mode, of up to 64i cm⁻¹, which pushing the atoms that way didn't remove."]}, "run_times": ["ωB97X-D3(BJ) relaxations of a neutral species, with its vibrations, and its single points in four functionals and with spin–orbit coupling, and its ions at that structure, its Hartree–Fock orbitals and its dipole in small fields, in PySCF, 2 runs (10 to 11 atoms): 954 to 1,147 s each on 8 vCPUs (AMD EPYC, Intel Xeon).", "CCSD(T) in a quadruple-zeta basis, in PySCF, 12 runs (10 to 11 atoms): 183 to 6,362 s each on 16 vCPUs (AMD EPYC, Intel Xeon).", "search over the ions' shapes, conformers and spins, with the learned potential OrbMol-v2, 4 runs (3 to 11 atoms): 16 to 68 s each on 4 vCPUs (AMD EPYC, Intel Xeon).", "ωB97X-D3(BJ) relaxations of a cation, with its vibrations, and its single points in four functionals and with spin–orbit coupling, in PySCF, 2 runs (10 to 11 atoms): 357 to 1,056 s each on 8 vCPUs (AMD EPYC, Intel Xeon).", "ωB97X-D3(BJ) relaxations of an anion, with its vibrations, and its single points in four functionals and with spin–orbit coupling, in PySCF, 2 runs (10 to 11 atoms): 1,229 to 1,241 s each on 8 vCPUs (AMD EPYC).", "search over shapes, conformers and spins, with the learned potential OrbMol-v2 (10 atoms): 26 s on 4 vCPUs (AMD EPYC).", "ωB97X-D3(BJ) relaxations of a neutral species, with its vibrations, and its single points in four functionals and with spin–orbit coupling, and its ions at that structure, its Hartree–Fock orbitals and its dipole in small fields, in PySCF, 3 runs (1 to 8 atoms): 20 to 369 s each on 4 vCPUs (AMD EPYC).", "CCSD(T) in a quadruple-zeta basis, in PySCF, 6 runs (1 to 8 atoms): 6 to 244 s each on 4 vCPUs (AMD EPYC).", "ωB97X-D3(BJ) relaxations of a cation, with its vibrations, and its single points in four functionals and with spin–orbit coupling, in PySCF, 3 runs (1 to 8 atoms): 14 to 271 s each on 4 vCPUs (AMD EPYC).", "ωB97X-D3(BJ) relaxations of an anion, with its vibrations, and its single points in four functionals and with spin–orbit coupling, in PySCF, 3 runs (1 to 8 atoms): 13 to 654 s each on 4 vCPUs (AMD EPYC).", "CCSD(T) in a quadruple-zeta basis, in PySCF, 3 runs (3 atoms): 60 to 403 s each on 8 vCPUs (AMD EPYC)."]}